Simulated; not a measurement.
{"material": "amorphous SiO₂/largely crystalline HfO₂ with an oxide layer of 75% Eu and 25% Ga", "family": "dipole layers between amorphous silica and largely crystalline hafnia", "design": {"dopant": "Ga", "codopant": "Eu", "share": 75}, "added_cations_1e14_per_cm2": {"Eu": 5.44, "Ga": 1.81}, "method": "Learned potentials made this structure. NEP89 quenched the two films, and PET-MAD relaxed them, and then, with every mass set to 25 u, melted the middle of the stack at 5000 K, held it at 3200 K for 4.5 ps, cooled it to 1400 K in 9 ps and then to 100 K, and relaxed it. r²SCAN in VASP at 420 eV (PAW, Γ point, dipole correction) then relaxed it for up to 12 steps, towards 0.12 eV/Å. Atoms tagged 0 stayed where the potentials put them, and those tagged 2 moved as one body. A threshold shift is the vacuum step of a blank, which is the same stack with a layer of HfO₂, less this stack's. The learned potential is poor for open 4f shells, so it melted Y in place of Eu, and only the DFT relaxation tells the two apart. There Eu is trivalent, with its 4f electrons held in the core, so their levels are left out of the gap. Our DFT code has no PAW file of Eu, Gd or Yb with 4f in the core, so VASP calculated these cells. The undoped ones are our DFT code's.", "check_against_measurements": "This method missed its check: for six elements, differences between mean shifts were 0.32 V off, where 0.25 was allowed and predicting no change gives 0.44. That supports a large change's direction, and not its size. The other quantities are unchecked. No measured shift was compared for Eu. No measured shift was compared for Ga.", "limits": "There is no silicon channel, gate metal or fixed charge, and the layer was put at the interface by hand. The potentials have no explicit long-range electrostatics. PET-MAD's energies favour large dipoles more than r²SCAN's do, so it probably exaggerates differences between layers. The slab's free faces can set its gap. The melt's height is fixed by an assumed volume for each oxide, which the added thickness mostly repeats.", "note": "This is one small glass. Its step scatters from glass to glass by 0.6 to 1.2 V, depending on the layer, so only the mean of many is a prediction. A state's shares are of its weight inside VASP's PAW spheres, and another division would give other shares.", "zero_of_the_shifts": "The blank only adds HfO₂ to HfO₂, which should shift nothing, yet its vacuum step lies 0.26 ± 0.05 V from that of the stack with no layer, for an unknown cause. So the zero of these shifts is unsure by about that much, and those from the blank were mostly more negative than the measured ones.", "threshold_shift_of_all_cells_V": {"mean": -0.338, "standard_error": 0.074, "cells": 128, "mean_from_the_stack_with_no_layer": -0.073}, "r2SCAN": {"vacuum_step_hafnia_less_silica_eV": -0.847, "slab_gap_eV": 4.366, "highest_filled_state_shares": {"Si": 0.0, "O": 0.88, "Hf": 0.05, "Eu": 0.06, "Ga": 0.0}, "lowest_empty_state_shares": {"Si": 0.0, "O": 0.14, "Hf": 0.86, "Eu": 0.0, "Ga": 0.0}, "threshold_shift_V": -1.066, "largest_force_left_eV_per_angstrom": 0.121, "dopants": {"Eu": {"effective_coordination_number": 5.3, "oxygen_bond_angstrom": 2.316, "share_of_its_oxygens_on_Si": 0.3, "share_of_its_oxygens_on_Hf": 0.65}, "Ga": {"effective_coordination_number": 3.92, "oxygen_bond_angstrom": 1.86, "share_of_its_oxygens_on_Si": 0.5, "share_of_its_oxygens_on_Hf": 0.62}}, "Si_O_Si_bridges": 41, "oxygens_on_one_Si": 15, "O_O_bonds": 0}, "structure_from_the_learned_potentials": {"cell_angstrom": [10.5, 10.5, 29.0], "elements": "Si Si O O O O Si Si O Si Si Si O O Si O O O O O Si Si Si O Si Si O O Si Si O Si O O O O O Si Si O O O O O O O O O O O Si O Si O O O Si O O O Si O O O O O O O O Si Si O O O O O O O O Hf Hf O Hf Hf O O Hf O O Hf Hf O O O Hf O O O O O O O Hf O O Hf Hf Hf Hf O O Hf Hf O O O Hf Hf O O O O O O Hf O O Hf Hf O O O O Hf O O Hf O O O Hf O Hf O Eu O Eu Eu Eu O O Eu Ga O O O O O Ga O Eu O O O", "tags": "01010001011101111101010101100000111011110001101110110101101000011001101012222211222222211221121212121111111222211221222111212212121221111122111111111111111111111111", "positions_angstrom": [[0.085, 1.847, 6.251], [1.047, 8.15, 9.309], [5.733, 1.923, 8.913], [2.472, 2.427, 12.013], [9.48, 2.924, 5.62], [9.494, 8.159, 6.191], [8.336, 3.964, 6.246], [8.714, 9.046, 13.884], [6.788, 7.422, 5.961], [3.823, 2.912, 11.337], [6.144, 1.598, 10.431], [0.745, 8.99, 12.339], [6.843, 3.628, 5.672], [3.251, 6.968, 11.79], [4.562, 7.851, 11.379], [3.646, 3.357, 9.801], [5.794, 6.969, 11.912], [4.291, 2.395, 16.39], [8.656, 5.58, 6.142], [9.634, 9.1, 12.524], [0.212, 9.227, 6.542], [1.617, 3.385, 13.03], [4.4, 2.756, 8.518], [0.144, 2.892, 12.687], [8.275, 7.118, 6.623], [8.824, 7.63, 9.648], [1.233, 8.892, 10.763], [4.267, 8.167, 5.179], [3.259, 9.254, 5.93], [3.869, 7.798, 8.298], [1.657, 8.867, 5.818], [5.261, 3.991, 5.933], [9.714, 8.828, 15.144], [8.169, 6.982, 10.95], [8.488, 4.137, 18.151], [4.216, 2.88, 5.308], [4.545, 9.178, 12.324], [4.241, 6.194, 18.151], [7.342, 6.749, 12.327], [4.644, 1.413, 11.241], [1.594, 2.156, 5.702], [10.28, 0.24, 6.055], [2.362, 7.375, 8.726], [4.626, 8.025, 9.749], [8.368, 7.72, 18.251], [8.092, 7.309, 8.243], [9.398, 0.921, 11.326], [1.469, 10.136, 13.175], [8.472, 1.315, 8.97], [3.715, 9.208, 7.5], [9.407, 2.493, 11.754], [8.847, 9.244, 9.794], [5.203, 6.975, 5.859], [8.326, 2.571, 13.049], [8.313, 3.641, 7.827], [7.694, 7.801, 13.54], [8.472, 0.24, 10.176], [0.012, 2.103, 7.852], [10.35, 7.076, 9.528], [4.516, 6.73, 7.298], [3.172, 1.799, 5.979], [5.078, 5.465, 5.233], [3.427, 1.845, 7.59], [1.701, 4.934, 12.512], [9.564, 3.278, 10.271], [3.462, 0.288, 5.422], [4.916, 3.97, 7.545], [3.426, 4.673, 18.094], [6.814, 2.874, 11.077], [9.313, 2.744, 8.721], [2.252, 6.389, 12.91], [0.502, 9.185, 8.16], [4.593, 3.951, 12.252], [4.379, 4.209, 22.008], [1.902, 2.454, 23.765], [4.711, 5.959, 23.819], [9.961, 2.452, 23.82], [1.902, 5.956, 23.766], [9.281, 5.883, 16.293], [7.039, 7.676, 19.721], [3.268, 9.456, 22.292], [7.151, 9.457, 23.764], [5.856, 7.705, 23.394], [0.605, 4.201, 23.395], [4.379, 0.707, 22.009], [1.851, 7.706, 21.807], [0.604, 7.702, 23.394], [3.372, 7.649, 18.264], [3.192, 0.794, 18.285], [0.607, 0.702, 23.395], [8.519, 9.455, 22.292], [5.729, 0.941, 18.01], [10.182, 1.603, 15.552], [9.631, 0.703, 22.008], [1.65, 0.682, 19.637], [7.101, 7.702, 21.807], [0.571, 0.316, 17.868], [1.902, 9.454, 23.765], [8.305, 9.451, 20.178], [7.153, 5.958, 23.767], [0.438, 7.654, 17.92], [0.504, 9.384, 19.977], [7.126, 3.999, 19.68], [8.46, 0.528, 18.168], [5.74, 4.366, 14.763], [1.748, 7.642, 19.696], [9.648, 5.873, 18.318], [3.268, 5.958, 22.293], [5.854, 0.705, 23.395], [4.71, 9.455, 23.819], [7.149, 2.454, 23.764], [4.321, 9.631, 18.4], [9.655, 9.388, 18.51], [9.962, 5.953, 23.817], [1.851, 4.205, 21.809], [5.139, 9.496, 16.54], [8.518, 2.452, 22.293], [8.518, 5.953, 22.292], [4.708, 2.458, 23.821], [3.096, 2.653, 20.069], [0.64, 2.423, 19.591], [2.833, 6.31, 14.438], [9.629, 4.201, 22.009], [7.353, 2.29, 15.825], [3.268, 2.457, 22.292], [7.101, 0.704, 21.808], [5.798, 2.419, 20.031], [5.853, 4.206, 23.396], [6.433, 3.568, 13.014], [7.099, 4.207, 21.81], [5.849, 9.381, 19.616], [1.851, 0.707, 21.808], [9.63, 7.704, 22.005], [4.472, 2.584, 18.516], [3.898, 0.114, 14.625], [0.481, 5.998, 19.924], [5.553, 1.024, 15.798], [0.615, 4.42, 17.912], [4.38, 7.707, 22.006], [9.961, 9.453, 23.819], [7.069, 0.723, 19.631], [8.144, 5.876, 20.1], [1.732, 4.303, 19.606], [3.034, 9.436, 20.113], [3.745, 4.411, 15.559], [5.732, 1.639, 13.751], [3.99, 8.257, 15.172], [0.493, 7.279, 15.663], [9.877, 2.289, 17.765], [5.959, 3.965, 17.988], [6.899, 0.197, 10.674], [1.559, 0.365, 15.191], [4.606, 0.395, 12.935], [8.301, 2.4, 20.133], [2.145, 3.18, 14.522], [2.996, 5.988, 20.181], [2.097, 8.822, 15.801], [5.578, 6.416, 19.086], [8.605, 1.527, 14.652], [7.864, 10.387, 14.209], [7.283, 4.56, 16.281], [1.032, 7.483, 13.064], [7.533, 5.249, 12.843], [4.656, 6.308, 16.552]]}, "structure_after_r2SCAN": {"cell_angstrom": [10.5, 10.5, 29.0], "elements": "Si Si O O O O Si Si O Si Si Si O O Si O O O O O Si Si Si O Si Si O O Si Si O Si O O O O O Si Si O O O O O O O O O O O Si O Si O O O Si O O O Si O O O O O O O O Si Si O O O O O O O O Hf Hf O Hf Hf O O Hf O O Hf Hf O O O Hf O O O O O O O Hf O O Hf Hf Hf Hf O O Hf Hf O O O Hf Hf O O O O O O Hf O O Hf Hf O O O O Hf O O Hf O O O Hf O Hf O Eu O Eu Eu Eu O O Eu Ga O O O O O Ga O Eu O O O", "tags": "01010001011101111101010101100000111011110001101110110101101000011001101012222211222222211221121212121111111222211221222111212212121221111122111111111111111111111111", "positions_angstrom": [[0.085, 1.847, 6.251], [1.054, 8.156, 9.3], [5.733, 1.923, 8.913], [2.543, 2.336, 11.97], [9.48, 2.924, 5.62], [9.494, 8.159, 6.191], [8.336, 3.964, 6.246], [8.823, 9.008, 13.969], [6.788, 7.422, 5.961], [3.887, 2.87, 11.32], [6.232, 1.639, 10.395], [0.846, 8.988, 12.315], [6.843, 3.628, 5.672], [3.354, 6.879, 11.617], [4.688, 7.758, 11.308], [3.667, 3.368, 9.804], [5.879, 6.88, 11.962], [4.687, 2.28, 16.134], [8.656, 5.58, 6.142], [9.74, 9.105, 12.604], [0.212, 9.227, 6.542], [1.718, 3.322, 12.978], [4.4, 2.756, 8.518], [0.235, 2.882, 12.65], [8.275, 7.118, 6.623], [8.843, 7.623, 9.636], [1.25, 8.933, 10.72], [4.267, 8.167, 5.179], [3.259, 9.254, 5.93], [3.869, 7.798, 8.298], [1.657, 8.867, 5.818], [5.261, 3.991, 5.933], [9.828, 8.757, 15.218], [8.208, 6.993, 10.949], [8.847, 4.124, 17.798], [4.216, 2.88, 5.308], [4.654, 9.083, 12.248], [4.613, 6.058, 18.072], [7.454, 6.703, 12.347], [4.719, 1.39, 11.162], [1.594, 2.156, 5.702], [10.28, 0.24, 6.055], [2.362, 7.375, 8.726], [4.732, 7.976, 9.691], [8.804, 7.602, 17.875], [8.092, 7.309, 8.243], [9.616, 0.878, 11.202], [1.645, 10.062, 13.157], [8.456, 1.328, 8.967], [3.715, 9.208, 7.5], [9.57, 2.445, 11.668], [8.851, 9.234, 9.773], [5.203, 6.975, 5.859], [8.424, 2.464, 12.859], [8.313, 3.641, 7.827], [7.785, 7.776, 13.564], [8.547, 0.236, 10.161], [0.012, 2.103, 7.852], [10.368, 7.071, 9.515], [4.516, 6.73, 7.298], [3.172, 1.799, 5.979], [5.078, 5.465, 5.233], [3.427, 1.845, 7.59], [1.811, 4.852, 12.392], [9.641, 3.283, 10.234], [3.462, 0.288, 5.422], [4.916, 3.97, 7.545], [3.788, 4.475, 17.809], [6.843, 2.98, 10.95], [9.313, 2.744, 8.721], [2.37, 6.31, 12.744], [0.502, 9.185, 8.16], [4.662, 3.871, 12.273], [4.935, 4.09, 21.61], [2.458, 2.334, 23.368], [5.267, 5.839, 23.421], [10.517, 2.332, 23.422], [2.458, 5.837, 23.368], [9.679, 5.814, 16.031], [7.533, 7.573, 19.369], [3.824, 9.336, 21.894], [7.707, 9.338, 23.366], [6.412, 7.585, 22.996], [1.16, 4.081, 22.997], [4.934, 0.587, 21.611], [2.407, 7.587, 21.409], [1.16, 7.583, 22.996], [3.814, 7.588, 17.946], [3.61, 0.623, 17.884], [1.163, 0.582, 22.997], [9.075, 9.335, 21.894], [6.151, 0.799, 17.702], [10.428, 1.536, 15.3], [10.187, 0.584, 21.61], [2.124, 0.549, 19.257], [7.657, 7.583, 21.409], [1.0, 0.231, 17.486], [2.458, 9.334, 23.368], [8.837, 9.331, 19.792], [7.709, 5.838, 23.369], [0.874, 7.519, 17.634], [0.994, 9.279, 19.545], [7.586, 3.879, 19.344], [8.847, 0.36, 17.766], [5.917, 4.376, 14.571], [2.197, 7.581, 19.318], [10.108, 5.77, 18.025], [3.823, 5.838, 21.895], [6.41, 0.585, 22.997], [5.266, 9.335, 23.421], [7.705, 2.334, 23.366], [4.799, 9.511, 18.071], [10.085, 9.274, 18.069], [10.518, 5.833, 23.419], [2.407, 4.086, 21.411], [5.607, 9.348, 16.241], [9.074, 2.332, 21.896], [9.074, 5.833, 21.894], [5.264, 2.339, 23.423], [3.599, 2.485, 19.734], [1.165, 2.308, 19.237], [2.973, 6.251, 14.262], [10.185, 4.081, 21.611], [7.566, 2.356, 15.566], [3.824, 2.338, 21.894], [7.657, 0.585, 21.41], [6.319, 2.258, 19.703], [6.409, 4.087, 22.998], [6.582, 3.518, 12.921], [7.654, 4.087, 21.412], [6.355, 9.261, 19.264], [2.407, 0.588, 21.41], [10.185, 7.584, 21.607], [4.948, 2.44, 18.204], [4.232, 0.043, 14.491], [1.056, 5.87, 19.593], [5.98, 0.905, 15.53], [1.018, 4.313, 17.592], [4.936, 7.587, 21.608], [10.517, 9.333, 23.421], [7.545, 0.581, 19.27], [8.69, 5.781, 19.754], [2.198, 4.14, 19.236], [3.529, 9.348, 19.769], [3.944, 4.318, 15.423], [5.962, 1.591, 13.52], [4.352, 8.149, 14.89], [0.839, 7.183, 15.352], [10.198, 2.259, 17.487], [6.313, 3.894, 17.782], [7.004, 0.262, 10.746], [1.947, 0.386, 15.207], [4.795, 0.339, 12.776], [8.824, 2.282, 19.705], [2.251, 3.109, 14.462], [3.63, 5.9, 19.694], [2.462, 8.746, 15.623], [6.079, 6.317, 18.836], [8.829, 1.532, 14.491], [7.949, 10.353, 14.299], [7.462, 4.841, 16.057], [1.144, 7.412, 12.888], [7.743, 5.215, 12.848], [5.11, 6.134, 16.434]]}, "run_times": ["melt and quench of 2 cells with the learned potential PET-MAD, 64 runs (164 atoms): 2,820 to 4,438 s each on 4 vCPUs (AMD EPYC, Intel Xeon).", "r²SCAN relaxation in VASP, 128 runs (164 atoms): 998 to 4,667 s each on 16 vCPUs (AMD EPYC, Intel Xeon).", "HSE06 single point in VASP, 4 runs (164 atoms): 1,735 to 1,908 s each on 16 vCPUs (AMD EPYC, Intel Xeon)."]}